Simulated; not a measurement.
{"formula": "V3Ru4Si", "space_group": "R-3m", "property": "relaxed structure and formation energy", "method": {"name": "r²SCAN", "program": "dft", "known_error": "On magnetic metals in our tests, it missed measured formation enthalpies by 0.08 eV per atom and volumes by 2% on average. Its competing phases and elements may have used one too. Put on one zero, their energies agreed within 0.13 meV per atom in nine of ten, but about one magnetic run in fifty ended in another state."}, "notes": ["A learned potential took the relaxation's first steps, and DFT finished it. No distortion of lower symmetry was looked for, except any that an order of spins or orbitals brings, so the crystal may be unstable against one.", "The hull is built from a list of measured and predicted phases of these elements, in the same method. Most of those were relaxed by a learned potential and then loosely by DFT, which in a few left the potential's cell as it was.", "In our tests the cohesive energies of 22 transition metals missed by 0.4 eV per atom on average, and a compound carries its elements' errors in proportion.", "The states at the Fermi level are averaged over about 0.1 eV.", "A label such as V1 counts that element's sites, in the structure's order.", "The formation energy is relative to bcc V, hcp Ru and diamond Si.", "Our list of phases has no other structure of this formula, so none was compared.", "r²SCAN can give a metal moments that are too large, or that the real one lacks, and can choose the wrong order."], "structure": {"cell": {"a": 4.181, "c": 20.723}, "sites": [["V", "3a", 0, 0, 0], ["V", "6c", 0, 0, 0.2524], ["Ru", "6c", 0, 0, 0.1272], ["Ru", "6c", 0, 0, 0.3793], ["Si", "3b", 0, 0, 0.5]], "relaxed_in": "r²SCAN", "before_relaxation": {"source": "a calculated one from the Alexandria database", "space_group": "R-3m", "cell": {"a": 4.21, "c": 20.896}, "sites": [["V", "3a", 0, 0, 0], ["V", "6c", 0, 0, 0.253], ["Ru", "6c", 0, 0, 0.1273], ["Ru", "6c", 0, 0, 0.3795], ["Si", "3b", 0, 0, 0.5]]}}, "values": {"formation_energy_eV_per_atom": -0.49, "energy_above_hull_meV_per_atom": 0, "cohesive_energy_eV_per_atom": 5.97, "band_gap_eV": 0.0, "states_at_fermi_level_per_eV_per_atom": 0.67, "unenhanced_sommerfeld_coefficient_mJ_per_K2_per_mol_of_atoms": 1.59, "density_g_per_cm3": 9.29, "volume_Å3_per_atom": 13.07, "magnetic_order": "ferromagnetic", "kind_of_order_is_decided_in_this_method": true, "net_moment_μB_per_formula_unit": 1.69, "dimensions_of_bonding": 3, "is_polar": false, "nearest_neighbours_Å": {"Ru–Si": 2.5, "V–Ru": 2.52}, "neighbours": {"V1": "8 Ru (6 at 2.60 and 2 at 2.64 Å) and 6 V at 2.94 Å", "V2": "8 Ru at 2.52 to 2.63 Å, 3 V at 2.94 Å and 3 Si at 3.00 Å", "Ru1": "3 Si at 2.55 Å, 5 V (1 at 2.59, 3 at 2.60 and 1 at 2.64 Å) and 6 Ru (3 at 2.92 and 3 at 2.94 Å)", "Ru2": "1 Si at 2.50 Å, 7 V (3 at 2.52, 3 at 2.60 and 1 at 2.63 Å) and 6 Ru (3 at 2.94 and 3 at 3.07 Å)", "Si": "8 Ru (2 at 2.50 and 6 at 2.55 Å) and 6 V at 3.00 Å"}, "lowest_mixture_of_other_formulas": [{"formula": "V5Ru6Si", "space_group": "Cmmm", "share_of_atoms": 0.75, "formation_energy_eV_per_atom": -0.434, "structure_is_from": "Alexandria"}, {"formula": "Ru2VSi", "space_group": "Fm-3m", "share_of_atoms": 0.25, "formation_energy_eV_per_atom": -0.643, "structure_is_from": "the Materials Project"}], "energy_above_that_mixture_meV_per_atom": -5}, "notes_on_the_results": {"notes": ["The relaxed crystal is itself among the listed phases, one from Alexandria."]}, "run_times": {"relaxation_and_ground_state": ["The learned potential PET-OMat, first guess at the structure, which DFT may not use (8 atoms): 8 s on 4 vCPUs (Intel Xeon).", "r²SCAN single point, 7 runs: from 4 s (8 atoms, 108 k-points, spin-polarised) to 35 s (8 atoms, 864 k-points, spin-polarised) on 4 vCPUs, summing to 1.9 min.", "r²SCAN single point, 6 runs (spin-polarised): from 13 s (16 atoms, 432 k-points) to 53 s (32 atoms, 108 k-points, light settings) on 16 vCPUs (AMD EPYC), summing to 2.3 min.", "r²SCAN relaxation (8 atoms, 392 k-points, spin-polarised, 5 steps): 17 s on 4 vCPUs (Intel Xeon 6975P-C).", "r²SCAN relaxation (16 atoms, 432 k-points, spin-polarised, 4 steps): 21 s on 16 vCPUs (Intel Xeon).", "r²SCAN single point, 3 runs (spin-polarised, light settings): from 30 s to 59 s (both of those: 8 atoms, 338 k-points) on 4 vCPUs (AMD EPYC), summing to 2.2 min.", "r²SCAN single point with band energies (8 atoms, 864 k-points, bands at 213 k-points, spin-polarised): 50 s on 4 vCPUs (Intel Xeon 6975P-C).", "Together these used 64 vCPU-minutes."]}}